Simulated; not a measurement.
{"formula": "SiC", "space_group": "R3m", "property": "elastic stiffness", "method": {"name": "r²SCAN, from the stresses under strains of about 1% with the atoms relaxed, at 0 K", "program": "our DFT code", "known_error": "In our tests of r²SCAN on semiconductors and insulators without moments, the bulk modulus was typically 6% from the measured one (167 crystals), and the shear modulus 4%, mostly too high (57)."}, "notes": ["The constants are the independent ones, in Voigt's notation, with x along a and y in the plane of a and b.", "The first three moduli are a polycrystal's, as Hill's means of Reuss's and Voigt's bounds, and they give the sound speeds and the Debye temperature. The hydrostatic bulk modulus is a single crystal's, in the limit of zero pressure. The minimum conductivity is Cahill's estimate of what vibrations alone would carry in the same solid fully disordered, at high temperature, and isn't the crystal's.", "An elastically stable crystal can still have unstable vibrations.", "The remaining notes are on the crystal's structure and ground state.", "The gap in r²SCAN is typically 20 to 30% too narrow, by our tests."], "caution": "The crystal's structure or ground state is in some doubt; see the notes after the results.", "structure": {"cell": {"a": 3.078, "c": 37.774}, "sites": [["Si", "3a", 0, 0, 0], ["Si", "3a", 0, 0, 0.1334], ["Si", "3a", 0, 0, 0.2668], ["Si", "3a", 0, 0, 0.5334], ["Si", "3a", 0, 0, 0.7334], ["C", "3a", 0, 0, 0.05], ["C", "3a", 0, 0, 0.1834], ["C", "3a", 0, 0, 0.3167], ["C", "3a", 0, 0, 0.5835], ["C", "3a", 0, 0, 0.7835]], "relaxed_in": "r²SCAN", "starting_structure": "a calculated one from the Materials Project"}, "values": {"bulk_modulus_GPa": 228, "shear_modulus_GPa": 202, "young_modulus_GPa": 469, "poisson_ratio": 0.16, "elastically_stable": true, "elastic_constants_GPa": {"C11": 525, "C12": 109, "C13": 51.4, "C33": 575, "C44": 174, "C14": 11.0}, "density_g_per_cm3": 3.22, "hydrostatic_bulk_modulus_GPa": 228, "bulk_modulus_bounds_GPa": [228, 228], "shear_modulus_bounds_GPa": [200, 205], "universal_anisotropy_index": 0.13, "bulk_over_shear_modulus": 1.12, "young_moduli_along_x_y_z_GPa": [498, 498, 567], "linear_compressibilities_along_x_y_z_per_TPa": [1.46, 1.46, 1.48], "longitudinal_sound_speed_km_per_s": 12.4, "transverse_sound_speed_km_per_s": 7.93, "mean_sound_speed_km_per_s": 8.71, "debye_temperature_K": 1191, "minimum_lattice_thermal_conductivity_W_per_m_K": 3.3}, "measured": ["Measured on SiC (3C, F-43m): Debye temperature 1200 K (quoted as acoustic-phonon Debye temperature, approximate).", "Measured on SiC (phase not stated): Poisson's ratio 0.17 (single crystal).", "Measured on SiC (phase not stated): Poisson's ratio 0.19 (298 K).", "Measured on SiC (α, P63mc): Poisson's ratio 0.14.", "Measured: Young's modulus 442 GPa (15R, single crystal, 298 K, nanoindentation, Lely platelet).", "Measured: bulk modulus 224 GPa (15R, XRD).", "Measured: density 3.21 g/cm³ (15R).", "Measured on SiC (α, P63mc): longitudinal speed of sound 12200 m/s, or 12.2 km/s (ceramic).", "Measured on SiC (phase not stated): longitudinal speed of sound 12 km/s (ceramic, 298 K, hot-pressed).", "Measured on SiC (phase not stated): longitudinal speed of sound 11.94 km/s (typical polycrystalline ceramic, density 3.16 g/cm3).", "Measured on SiC (α, P63mc): shear modulus 165 GPa.", "Measured on SiC (hexagonal (α), P63mc): shear modulus 168.3 GPa (293 K).", "Measured on SiC (phase not stated): transverse speed of sound 7.43 km/s (ultrasonic).", "Measured on SiC (phase not stated): transverse speed of sound 7.27 km/s.", "Measured on SiC (P63mc): transverse speed of sound 7.64 km/s (ceramic, pressureless sintered Enhanced Hexoloy, residual porosity, density 3.156 g/cm3, ultrasonic)."], "ground_state": {"method": "r²SCAN", "program": "our DFT code", "energy_above_hull_meV_per_atom": 0, "magnetic_order": "none"}, "notes_on_the_results": {"notes": ["The remaining notes are on the crystal's structure and ground state.", "Another structure of this formula is level with the crystal within the error of its estimate. The estimate rests on a stored DFT result in VASP's r²SCAN, shifted by a fit to the scale of our DFT code's r²SCAN. Only the shift depends on a structure that a learned potential relaxed."]}, "run_times": {"this_property": ["Our DFT code, r²SCAN relaxation in a fixed cell for the elastic constants, 4 runs (10 atoms, 200 k-points): from 7 s (4 steps) to 9 s (5 steps) on 16 vCPUs (AMD EPYC), summing to 33 s."]}}